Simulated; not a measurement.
{"step": "O–H + H′₂ → O–H′ + HH′", "site": "a dangling bond on O, backed by two Hf", "place": "1.2 Å into the amorphous HfO₂ from interface 1, monolayer WS₂ under amorphous HfO₂", "stack": "amorphous HfO₂ on monolayer WS₂", "series": ["the step X–H + H′₂ → X–H′ + HH′ (X is the site's own atom), at the dangling bonds in a stack of amorphous HfO₂ on monolayer WS₂"], "model": "The clean cell has 198 atoms and is 12.7 × 11.0 Å in the plane. It repeats 6 Å of monolayer WS₂ and 13 Å of amorphous HfO₂, with no vacuum. The periodic stack alternates unstrained monolayer WS₂ with amorphous HfO₂, whose outermost O atoms are 11 Å apart, across van der Waals gaps. One S atom has a weak bond of 2.9 Å to an exposed Hf. The oxide's faces have 2.9 hydroxyl groups per nm². The oxide was melted and quenched alone, between flat walls, on the learned potential NEP89, and then annealed on the learned potential PET-MAD, while a restraint kept the film from polarising along the normal. This one was chosen from 8 that r²SCAN+rVV10 relaxed, by their energies, gaps, built-in fields and odd coordinations. It was made with Mo, of which W then replaced all. r²SCAN+rVV10 aged it by keeping whichever of 294 local disturbances lowered it without ordering the glass further, and relaxed its atoms and its period. It is one model of many possible local structures.", "method": "Plane-wave PAW DFT in our DFT code, with waves that fade out about a cutoff of 510 eV and end at 561, the one k-point (¼, ¼, ¼) and 0.01 eV of Gaussian smearing. A model of springs sketched routes for this step, with its possible partners and the sides from which they meet. PET-MAD and another learned potential followed those, and proposed 2 routes. The meta-GGA r²SCAN took a single point at each one's top, and relaxed the ends of each, with all atoms free in a fixed lattice. It ran a climbing-image nudged elastic band of five inner images on 2 of them, and the one with about the lowest top is given, with a preference for the named bonds and for low ends. The screened hybrid HSE06 then relaxed that route's ends and band again. The values in the double range-separated hybrid HISS are single points on HSE06's structures. The values in the GGA RPBE are single points on r²SCAN's structures. In this stack r²SCAN has rVV10 and HSE06 has D3(BJ), and the others have no dispersion. The periodic images of each stage's fitted dipole are removed by this study's own model of layered dielectrics. In the model that corrects for periodic images, the sheet has its bulk crystal's permittivities over one layer's spacing, and a further 0.6 Å of vacuum, with smoothed edges, parts it from the insulator on each side. That width was fitted to the far atoms' potentials in 58 charged states of such stacks with glasses, and in five with h-BN. Every functional's start, top and end were solved with a search for lower electronic states. This is one step at one site of one model, and another mechanism can be lower. The energies have no vibrations, tunnelling or temperature.", "known_errors": "Against 10 measured activation energies of H₂'s reaction with dangling bonds and of the H's loss, with zero-point terms, HSE06 was 0.35 eV off on average (16% of their size). That missed our marks, but beat predicting no change between like cases. The others' mean misses were: HISS 0.36 eV (17%), r²SCAN 0.39 eV (18%). At the Si and Ge of a channel, its barriers counted from H₂ in the gas were on average 0.33 eV too low (21%), and its energies to free an H atom 0.48 eV too high (18%). Some of the measured barriers count from H₂ dissolved in the oxide, which could move that first error by 0.1 eV (6%) either way. Those are all in Si, SiGe, SiC or SiO₂, and no other material's, passivant's or step's energy was checked. In 162 cases drawn at random, a wider search from another seed found a top over 0.1 eV lower in r²SCAN for 11, by up to 1.05 eV (65% of its barrier). In 124 cases, VASP's r²SCAN barrier on the same structures differed by 0.01 eV on average (0.9%).", "conventions": "The reaction energy is the end's less the start's. Each is this route's own local minimum, with the reactants or the products side by side, and their lowest form can lie well under it. Atoms keep their numbers in the clean stack, but for added ones and the site's own H, which follow those, and z runs across the layers. Each near atom is given in one periodic image, so a bond may cross the cell's edge. An IAO charge is an atom's charge in our DFT code's intrinsic atomic orbitals.", "bonds_in_HSE06": {"broken": ["O137–H199", "H200–H201"], "formed": ["O137–H200", "H199–H201"]}, "barrier_eV": {"HSE06": 1.29, "HISS": 1.36, "r²SCAN": 1.3, "RPBE": 1.3}, "reverse_barrier_eV": {"HSE06": 1.29, "HISS": 1.36, "r²SCAN": 1.3, "RPBE": 1.3}, "reaction_energy_eV": {"HSE06": 0.0, "HISS": 0.0, "r²SCAN": 0.0, "RPBE": 0.0}, "eV over the neutral passivated site alone and H₂ in the gas": {"start": {"HSE06": 0.05, "HISS": 0.23, "r²SCAN": 0.1, "RPBE": 0.65}, "top": {"HSE06": 1.34, "HISS": 1.6, "r²SCAN": 1.4, "RPBE": 1.95}, "end": {"HSE06": 0.05, "HISS": 0.23, "r²SCAN": 0.1, "RPBE": 0.65}}, "agreement_of_the_functionals": {"spread_of_the_barrier": "0.07 eV, or 5% of HSE06's barrier", "all_give_the_reaction_energy_one_sign": true}, "paths": {"HSE06": {"distance_along_it_angstrom": [0.0, 1.38, 2.98, 4.31, 5.48, 7.13, 8.92], "uncorrected_energy_eV": [0.0, 0.2, 0.45, 1.09, 0.89, 1.29, 0.0], "lengths_angstrom": {"O137–H199": [0.96, 0.95, 0.98, 1.72, 2.05, 2.2, 2.09], "O137–H200": [2.09, 2.72, 2.02, 1.17, 0.99, 0.96, 0.96], "H199–H201": [2.96, 2.07, 2.36, 2.4, 2.61, 1.11, 0.76], "H200–H201": [0.76, 0.75, 0.76, 1.05, 1.45, 1.75, 2.96]}}, "r²SCAN": {"distance_along_it_angstrom": [0.0, 1.14, 2.53, 4.0, 4.98, 6.46, 8.25], "uncorrected_energy_eV": [0.0, 0.16, 0.3, 0.97, 0.98, 1.31, 0.0], "lengths_angstrom": {"O137–H199": [0.97, 0.95, 0.97, 1.62, 1.99, 2.18, 2.1], "O137–H200": [2.1, 2.7, 2.28, 1.7, 1.01, 0.97, 0.97], "H199–H201": [2.99, 2.27, 2.19, 2.44, 2.56, 1.18, 0.76], "H200–H201": [0.76, 0.75, 0.75, 0.79, 1.37, 1.71, 2.99]}}}, "hydrogen's_vibrations_in_r²SCAN": {"moving_atoms_with_all_others_held": ["H199", "H200", "H201"], "harmonic_modes_per_cm": {"start": [358, 428, 458, 564, 723, 740, 986, 3574, 4168], "top": ["442i", 466, 812, 841, 1050, 1354, 1413, 1798, 3525], "end": [356, 428, 457, 564, 722, 739, 984, 3574, 4171]}, "zero_point_energy_to_add_eV": {"barrier": {"H": -0.046, "D": -0.032}, "reverse_barrier": {"H": -0.046, "D": -0.032}, "reaction_energy": {"H": 0.0, "D": 0.0}}}, "rates": {"about": "Estimates as (kT/h) exp(−barrier/kT), with any zero-point term above, and with no entropy or tunnelling. They are for atoms that already lie as at that end, so the supply of a reactant isn't in them. A barrier under 0.15 eV has none, nor has a path with no top between its ends, or an end that is held or that lies over a dip. The isotope ratio is from the harmonic partition functions of the modes above. An error of 0.1 eV is a factor of 18 at 125 °C, and of 6 at 400 °C.", "forward at 125 °C": {"log10_per_second": {"HSE06": -2.8, "HISS": -3.7, "r²SCAN": -3.0, "RPBE": -3.0}, "spread_in_decades": 0.9, "rate_over_that_with_D_for_every_moving_H": 2.4}, "forward at 400 °C": {"log10_per_second": {"HSE06": 3.8, "HISS": 3.3, "r²SCAN": 3.8, "RPBE": 3.8}, "spread_in_decades": 0.5, "rate_over_that_with_D_for_every_moving_H": 2.1}, "reverse at 125 °C": {"log10_per_second": {"HSE06": -2.8, "HISS": -3.7, "r²SCAN": -3.0, "RPBE": -3.0}, "spread_in_decades": 0.9, "rate_over_that_with_D_for_every_moving_H": 2.4}, "reverse at 400 °C": {"log10_per_second": {"HSE06": 3.8, "HISS": 3.3, "r²SCAN": 3.8, "RPBE": 3.8}, "spread_in_decades": 0.5, "rate_over_that_with_D_for_every_moving_H": 2.1}}, "electrons_in_HSE06": {"gap of monolayer WS₂, eV": 2.07, "start": {"iao_charges": {"H199": 0.36, "H200": 0.05, "H201": 0.01, "O137": -0.79}}, "top": {"iao_charges": {"H199": 0.26, "H200": 0.38, "H201": -0.28, "O137": -0.78}}, "end": {"iao_charges": {"H199": 0.05, "H200": 0.36, "H201": 0.01, "O137": -0.79}}}, "ends_in_HSE06": {"start": [{"atom": "H199", "bonds_angstrom": {"O137": 0.961}}, {"atom": "H200", "bonds_angstrom": {"H201": 0.756}}, {"atom": "H201", "bonds_angstrom": {"H200": 0.756, "Hf73": 2.296}, "bond_angles_degrees": [83.7]}, {"atom": "O137", "bonds_angstrom": {"H199": 0.961, "Hf70": 2.124, "Hf60": 2.197}, "bond_angles_degrees": [98.0, 114.3, 121.4]}], "end": [{"atom": "H199", "bonds_angstrom": {"H201": 0.755}}, {"atom": "H200", "bonds_angstrom": {"O137": 0.961}}, {"atom": "H201", "bonds_angstrom": {"H199": 0.755, "Hf73": 2.298}, "bond_angles_degrees": [83.7]}, {"atom": "O137", "bonds_angstrom": {"H200": 0.961, "Hf70": 2.124, "Hf60": 2.197}, "bond_angles_degrees": [98.0, 114.3, 121.3]}]}, "near_atoms_in_HSE06_angstrom": {"start": {"H201": [-0.48, 0.04, -0.31], "H199": [2.35, -0.83, -0.31], "H200": [0.24, -0.05, -0.11], "Hf73": [-0.91, -0.63, 1.84], "O157": [0.62, 0.81, 2.24], "O137": [2.29, -0.12, 0.33], "O124": [-1.76, 1.25, 1.33], "O170": [0.68, -1.89, 1.52], "S39": [-0.8, -1.4, -2.43], "S18": [0.79, 1.39, -2.44], "O178": [-2.59, -1.04, 0.82], "Hf53": [-0.32, 2.73, 1.68], "Hf60": [2.22, -0.81, 2.42], "S46": [2.38, -1.39, -2.46], "S7": [-2.37, 1.37, -2.4], "O155": [2.06, 2.92, 0.9], "Hf70": [3.84, 1.31, 0.55], "H191": [2.13, 3.52, 0.14], "O126": [3.58, 0.84, 2.44], "S30": [3.95, 1.37, -2.41], "O161": [3.82, -2.02, 2.4], "O127": [5.0, -0.21, 0.25], "H193": [4.39, -3.43, -0.06]}, "top, those over 0.1 Å from the start": {"H201": [0.0, 0.0, 0.0], "H199": [0.5, 0.53, 0.84], "H200": [1.67, -0.51, -0.16], "Hf73": [-0.93, -0.72, 1.66], "O157": [0.68, 0.84, 1.93], "O137": [2.47, -0.31, 0.33], "O178": [-2.62, -1.11, 0.73], "Hf53": [-0.43, 2.72, 1.69], "O155": [2.21, 2.93, 0.88], "H191": [2.34, 3.51, 0.12], "O127": [5.12, -0.2, 0.29]}, "end, those over 0.1 Å from the start": {"H199": [0.25, -0.05, -0.11], "H200": [2.35, -0.83, -0.31]}}, "other_routes_in_r²SCAN": ["Its top lies 0.13 eV over the given one's."], "run_times": ["r²SCAN relaxation in our DFT code (198 atoms): 143 s on 16 vCPUs (AMD EPYC).", "r²SCAN single point with a search for lower states in our DFT code, 4 runs (198 to 200 atoms): 217 to 763 s each on 16 vCPUs (AMD EPYC, Intel Xeon).", "sketches of the reaction's routes from a model of springs: 4 s on 2 vCPUs (AMD EPYC).", "searches for saddles and their ends with a learned potential, and not DFT (200 atoms): 32 s on one shared H100.", "r²SCAN single point in our DFT code, 2 runs (200 atoms): 56 to 94 s each on 16 vCPUs (AMD EPYC, Intel Xeon).", "r²SCAN relaxation of a reaction's end in our DFT code, 4 runs (200 atoms): 248 to 484 s each on 16 vCPUs (AMD EPYC, AMD EPYC 9755, Intel Xeon).", "search of the reaction's routes with the learned potential PET-MAD (200 atoms): 599 s on 16 vCPUs (AMD EPYC).", "r²SCAN elastic band in our DFT code, 2 runs (200 atoms): 2,399 to 5,330 s each on 16 vCPUs (AMD EPYC, Intel Xeon Platinum 8488C).", "HSE06 relaxation in our DFT code (198 atoms): 1,190 s on 16 vCPUs (AMD EPYC).", "HSE06 single point with a search for lower states in our DFT code (198 atoms): 57 s on one H200.", "HSE06 relaxation of a reaction's end in our DFT code, 2 runs (200 atoms): 569 to 791 s each on 16 vCPUs (AMD EPYC, Intel Xeon).", "HSE06 elastic band in our DFT code (200 atoms): 4,091 s on 32 vCPUs (AMD EPYC).", "HSE06 single point with a search for lower states in our DFT code, 3 runs (200 atoms): 55 s each on one H100.", "HISS single point with a search for lower states in our DFT code, 4 runs (198 to 200 atoms): 75 to 91 s each on one H100.", "RPBE single point with a search for lower states in our DFT code, 4 runs (198 to 200 atoms): 116 to 159 s each on 16 vCPUs (AMD EPYC, Intel Xeon).", "r²SCAN displacements of hydrogen in our DFT code, 3 runs (200 atoms): 625 to 904 s each on 16 vCPUs (AMD EPYC, Intel Xeon)."]}